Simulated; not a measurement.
{"formula": "Ta2O5", "space_group": "C2/m", "property": "surface energy and band edges", "of": {"face": "(0 1 0)", "termination": "Ta2O5, with Ta2O5 at 1.92 Å beneath it as cut"}, "method": {"name": "r²SCAN on a slab, with HSE06 for the band edges that are marked so", "program": "dft", "known_error": "In our tests on ten faces, ionisation energies were on average 0.4 eV off in HSE06 and 0.8 in r²SCAN, and up to 1.1 and 1.7 too low (MgO), and seven faces' affinities 0.3 and 0.4 eV off on average, and up to 0.9 and 1.2; the surface energy is untested."}, "notes": ["The band edges are the crystal's own, and leave out the face's states in the gap.", "The cut breaks 7.9 Ta–O (1.99 Å) bonds per nm², for the two new faces together.", "The slab is bare and stoichiometric. A learned potential (PET-OMat) chose its cut and starting positions, from which r²SCAN relaxed it, with its middle held. A reconstruction may have been missed.", "The values leave out spin–orbit coupling.", "The remaining notes are on the crystal's structure and ground state.", "The gap in r²SCAN is typically 20 to 30% too narrow, by our tests."], "caution": "The crystal's structure or ground state is in some doubt; see the notes after the results.", "structure": {"cell": {"a": 12.996, "b": 3.836, "c": 3.879, "beta": 90.36}, "sites": [["Ta", "4i", 0.1459, 0, 0.0296], ["O", "2a", 0, 0, 0], ["O", "4i", 0.1491, 0, 0.5081], ["O", "4i", 0.3148, 0, 0.9983]], "relaxed_in": "r²SCAN", "starting_structure": "a calculated one from the Open Quantum Materials Database", "slab": {"atoms": 63, "thickness_A": 17.3, "surface_cell": {"a": 3.88, "b": 13.0, "gamma": 90.4}}}, "values": {"surface_energy_J_per_m2": 0.88, "ionisation_energy_eV": 6.95, "electron_affinity_eV": 4.11, "ionisation_energy_hse06_eV": 7.68, "electron_affinity_hse06_eV": 3.85, "gap_at_face_eV": 2.42, "filled_surface_states_above_valence_top_eV": 0.42, "tensile_surface_stress_averaged_over_directions_N_per_m": 3.8, "outer_atoms_move_out_from_slab_middle_A": {"O": {"least": -0.06, "greatest": 0.41}, "Ta": -0.06}}, "measured": ["Measured on Ta2O5 (phase not stated): electron affinity 3.3 eV.", "Measured on Ta2O5 (phase not stated): electron affinity 3.2 eV."], "ground_state": {"method": "r²SCAN", "program": "dft", "energy_above_hull_meV_per_atom": 14, "magnetic_order": "none"}, "notes_on_the_results": {"notes": ["The remaining notes are on the crystal's structure and ground state.", "The crystal lies 14 meV per atom above another structure of this formula, one built by analogy with a form of Nb₂O₅, in space group C2/c."]}, "run_times": {"this_property": ["The learned potential PET-OMat, first guess at the structure, which DFT may not use (7 atoms): 11 s on 4 vCPUs (AMD EPYC).", "The learned potential PET-OMat, screening and relaxations of candidate slabs, 3 runs (at most 128 atoms): from 41 s (1 face) to 2.9 min (15 faces) on 16 vCPUs, summing to 4.4 min.", "r²SCAN relaxation in a fixed cell, 6 runs (cell with vacuum): from 5 s (14 atoms, 25 k-points, 4 steps) to 52 s (56 atoms, 9 k-points, 9 steps) on 16 vCPUs (AMD EPYC), summing to 2.6 min.", "r²SCAN single point, 4 runs (12 k-points, cell with vacuum): from 18 s (35 atoms) to 45 s (56 atoms) on 16 vCPUs, summing to 1.8 min.", "r²SCAN single point, 8 runs: from 8 s (7 atoms, 132 k-points) to 24 s (35 atoms, 6 k-points, cell with vacuum) on 4 vCPUs (AMD EPYC), summing to 1.8 min.", "r²SCAN single point with band energies, 3 runs (cell with vacuum): from 11 s (21 atoms, 36 k-points, bands at 39 k-points) to 50 s (63 atoms, 12 k-points, bands at 26 k-points) on 16 vCPUs (AMD EPYC), summing to 1.7 min.", "r²SCAN single point with band energies, 2 runs (7 atoms, bands at 1 k-point): 5 s (72 k-points) and 7 s (100 k-points) on 4 vCPUs (AMD EPYC).", "HSE06 single point with band energies (7 atoms, 100 k-points, bands at 4 k-points): 13 s on 16 vCPUs (AMD EPYC).", "HSE06 single point, 3 runs (cell with vacuum): from 46 s (14 atoms, 16 k-points) to 6.7 min (35 atoms, 6 k-points) on 16 vCPUs (AMD EPYC), summing to 11 min.", "Together these used 5.9 vCPU-hours.", "These runs were for 3 cuts of its faces together."]}}